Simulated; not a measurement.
{"material": "PdSn₃ on GaAs(110)", "family": "metallic compounds on III–V and II–VI semiconductors", "design": {"semiconductor": "GaAs", "face": "(110)", "contact": "PdSn3"}, "name": "PdSn₃ on GaAs(110)", "semiconductor": "GaAs", "semiconductor_face": "(110)", "contact": "PdSn3", "contact_structure": "relaxed from COD 1536193", "contact_space_group": "Cmce", "spin": "none, so any magnetic order is left out", "terminating_element": null, "segregated_element": null, "method": "Periodic cells of alternating semiconductor and contact, each with two interfaces and its own orientation of the contact, which takes the strain. The learned potential PET-MAD chose each cell's endings and arrangement. Our DFT code then relaxed all but the semiconductor's middle in r²SCAN (with that build's own PAW datasets, at 480 eV). That build's own runs of the bulk crystals set its energies and levels against tables of the crystals' lattices, energies of formation and HSE06 band edges. Those tables and the comparison with measurements were made beforehand, with older builds of our DFT code. The potential searched the cell twice, on slabs with 6 and with 12 Å of the contact, and the first structure was kept unless the second was over 0.02 J/m² lower by that potential. A barrier joins r²SCAN's Fermi level to the bulk's HSE06 band edges through the electrostatic potential in that middle, with spin–orbit coupling in the valence edge. It and the interface energy are means of the cell's two interfaces. The interface energy is against the bulk semiconductor and the strained contact, whose strain energy is the learned potential's, at the chemical potentials given, which are in the middle of any range that is left free, and against the pure element for any added atoms. That with no reservoir has each cell at the potentials that favour it least, of those that the two crystals allow. A relaxation has settled once its forces are under 0.12 eV/Å and the next step promises under 0.03 eV, or once they are under 0.35 eV/Å and two steps have gained under 0.03 eV.", "check_against_measurements": {"summary": "This method failed its comparison with measurements on such contacts. Against 47 published barriers of cleanly laid contacts on III–V crystals, nearly all pure metals and two on an antimony-covered face, it was 0.30 eV off (root mean square), and 0.19 eV too low on average. The difference between two contacts on one crystal was 0.22 eV off, which is worse than the 0.17 eV of predicting none, though the difference between two semiconductors under one metal did beat that. These compounds, the ordered alloys and interface energies are unchecked. So these values are this method's, and aren't known to be a real contact's.", "properties": {}}, "notes": ["with one cell, the barrier is that of the arrangement found, and another search could give a different one", "arsenic's chemical potential is against its layers as r²SCAN relaxed them, which lie much further apart than in grey arsenic", "every interface is clean and at 0 K; the search lets the outer 3 to 4 Å of each crystal mix, which for a reactive metal can take up most or all of the contact, as that may be only 11 Å thick", "the search is short and can miss the lowest arrangement, and the barriers have no image lowering or band bending", "the k-mesh is shifted to leave out the zone's centre, so states at a band's very edge aren't sampled; a negative barrier means that the Fermi level lies in the band, and its size is rough", "VASP supplied the band edges' small steps from the k-mesh to the true extrema, and the spin–orbit shift"], "electron_barrier_eV": 0.72, "hole_barrier_eV": 0.5, "hse06_band_gap_eV": 1.23, "interface_energy_J_per_m2": 0.62, "interface_energy_with_no_reservoir_J_per_m2": 0.72, "values_are": "means over the cells", "cells_without_a_result": 0, "barrier_standard_error_eV": 0.14, "barrier_standard_error_is": "from the 0.14 eV by which such a contact's cells usually scatter", "chemical_potentials_against_the_elements_eV": {"Ga": -0.45, "As": -0.45, "Pd": -0.6, "Sn": -0.2}, "cells": [{"contact_face": "(110)", "contact_strains_percent": [6.3, 6.1], "area_angstrom2": 68.2, "formula": "As42Ga40Pd11Sn33", "electron_barrier_eV": 0.72, "hole_barrier_eV": 0.5, "interface_energy_J_per_m2": 0.62, "rough_electron_barriers_at_the_semiconductors_upper_and_lower_faces_from_the_field_in_its_middle_eV": [0.82, 0.62], "k_mesh": [4, 4, 1], "largest_force_eV_per_angstrom": 0.053, "relaxation_settled": true, "thickest_mixed_layer_angstrom": 0.1, "contact_atoms": 44, "contact_atoms_over_3.6_angstrom_from_the_semiconductors": 31, "structure_from_the_learned_potential": {"lattice_angstrom": [[4.01, 5.671, 0.0], [-8.019, 5.671, 0.0], [-1.941, -1.602, 43.867]], "species": ["Sn", "Sn", "Pd", "Sn", "Sn", "Pd", "Sn", "Sn", "Sn", "As", "As", "Sn", "Ga", "As", "Ga", "Ga", "As", "As", "Ga", "As", "As", "As", "As", "Ga", "Ga", "Ga", "Ga", "Ga", "Ga", "As", "As", "As", "Ga", "As", "Ga", "As", "Ga", "As", "Ga", "As", "Ga", "As", "Ga", "As", "Ga", "As", "Ga", "As", "Ga", "As", "Ga", "As", "Ga", "As", "Ga", "As", "Ga", "As", "Ga", "As", "Ga", "As", "Ga", "As", "Ga", "As", "Ga", "As", "Ga", "As", "Ga", "As", "Ga", "As", "As", "As", "As", "Ga", "Ga", "Ga", "Ga", "Ga", "As", "As", "Ga", "As", "As", "Ga", "Ga", "As", "As", "Ga", "Pd", "Sn", "Sn", "Sn", "Sn", "Pd", "Sn", "Sn", "Sn", "Pd", "Sn", "Sn", "Pd", "Sn", "Sn", "Sn", "Sn", "Pd", "Sn", "Sn", "Pd", "Sn", "Sn", "Sn", "Sn", "Pd", "Sn", "Sn", "Pd", "Sn", "Sn", "Sn", "Sn", "Pd"], "cartesian_positions_angstrom": [[0.154, 0.527, -18.066], [-0.527, 6.679, -17.982], [-5.206, 6.841, -17.871], [-1.955, 2.627, -16.784], [-4.633, 4.303, -16.816], [-2.447, 8.014, -16.639], [0.304, 4.416, -16.38], [-5.014, 8.784, -15.982], [-4.066, 11.229, -14.436], [1.955, 7.278, -14.17], [-1.982, 7.18, -14.271], [-3.985, 5.466, -14.216], [0.022, 5.775, -14.065], [-5.973, 7.199, -14.005], [-2.052, 8.434, -12.112], [-1.951, 2.851, -12.042], [0.021, 4.306, -12.074], [-3.995, 9.946, -12.046], [-6.008, 8.543, -11.957], [-4.024, 4.158, -11.945], [2.027, 7.085, -10.046], [-2.016, 7.07, -10.058], [-6.011, 7.09, -9.996], [0.006, 5.681, -10.039], [-3.996, 11.34, -10.015], [-4.016, 5.663, -9.992], [-1.992, 2.831, -8.027], [-2.009, 8.492, -8.033], [-6.017, 8.515, -8.002], [0.002, 4.264, -8.031], [-4.006, 9.917, -8.019], [-4.009, 4.233, -8.01], [-4.01, 5.671, -6.015], [-2.005, 7.088, -6.015], [-0.0, 0.0, -6.015], [-6.015, 7.088, -6.015], [-0.0, 5.671, -6.015], [-2.005, 1.418, -6.015], [-2.005, 8.506, -4.01], [-4.01, 4.253, -4.01], [2.005, 2.835, -4.01], [-4.01, 9.924, -4.01], [-2.005, 2.835, -4.01], [-0.0, 4.253, -4.01], [-4.01, 5.671, -2.005], [-2.005, 7.088, -2.005], [-0.0, 0.0, -2.005], [-6.015, 7.088, -2.005], [-0.0, 5.671, -2.005], [-2.005, 1.418, -2.005], [-2.005, 8.506, 0.0], [-4.01, 4.253, 0.0], [2.005, 2.835, 0.0], [-4.01, 9.924, 0.0], [-2.005, 2.835, 0.0], [0.0, 4.253, 0.0], [-4.01, 5.671, 2.005], [-2.005, 7.088, 2.005], [-0.0, 0.0, 2.005], [-6.015, 7.088, 2.005], [-0.0, 5.671, 2.005], [-2.005, 1.418, 2.005], [-2.005, 8.506, 4.01], [-4.01, 4.253, 4.01], [2.005, 2.835, 4.01], [-4.01, 9.924, 4.01], [-2.005, 2.835, 4.01], [-0.0, 4.253, 4.01], [-4.01, 5.671, 6.015], [-2.005, 7.088, 6.015], [-0.0, 0.0, 6.015], [-6.015, 7.088, 6.015], [0.0, 5.671, 6.015], [-2.005, 1.418, 6.015], [-4.0, 4.257, 8.002], [-4.011, 9.906, 7.994], [-0.018, 4.267, 8.079], [-1.991, 8.512, 8.001], [-6.032, 8.515, 8.007], [-2.012, 2.822, 8.059], [-4.048, 11.359, 9.953], [-3.964, 5.705, 9.974], [-6.014, 7.059, 9.979], [-1.992, 7.134, 10.026], [-0.007, 5.647, 10.159], [1.992, 7.079, 10.099], [-3.855, 4.136, 11.86], [-6.031, 8.577, 11.87], [-2.05, 8.74, 11.871], [-4.11, 10.107, 12.046], [-0.072, 4.18, 12.222], [-1.91, 2.458, 12.375], [3.33, 6.112, 13.876], [-3.776, 5.435, 14.129], [-6.157, 7.117, 14.155], [-1.776, 7.499, 14.19], [0.949, 5.016, 14.692], [0.972, 7.712, 14.667], [-3.645, 9.657, 15.21], [-0.66, 1.993, 16.055], [-3.031, 4.084, 16.614], [-5.904, 8.577, 16.475], [-0.742, 7.208, 16.936], [-5.733, 5.675, 17.094], [-0.246, 4.483, 17.224], [-3.498, 8.3, 18.074], [2.572, 5.415, 17.952], [0.918, 2.31, 18.974], [-1.961, 3.645, 19.451], [-2.994, 10.729, 19.499], [-0.01, 6.085, 19.814], [-4.21, 5.846, 20.038], [2.652, 6.667, 20.505], [-1.746, 8.501, 20.85], [-5.131, 9.383, 20.897], [-6.864, 6.373, 21.904], [-0.804, 3.332, 22.25], [-3.791, 7.24, 22.427], [1.445, 5.934, 22.933], [-3.602, 4.395, 22.851], [1.71, 3.118, 23.437], [-1.305, 6.988, 23.82], [-3.267, 9.626, 23.668], [-5.142, 6.668, 24.764], [-0.443, 1.755, 24.935], [-0.879, 9.425, 25.13]]}, "structure_relaxed_in_r2scan": {"lattice_angstrom": [[4.01, 5.671, 0.0], [-8.019, 5.671, 0.0], [-1.906, -1.628, 43.895]], "species": ["Sn", "Sn", "Pd", "Sn", "Sn", "Pd", "Sn", "Sn", "Sn", "As", "As", "Sn", "Ga", "As", "Ga", "Ga", "As", "As", "Ga", "As", "As", "As", "As", "Ga", "Ga", "Ga", "Ga", "Ga", "Ga", "As", "As", "As", "Ga", "As", "Ga", "As", "Ga", "As", "Ga", "As", "Ga", "As", "Ga", "As", "Ga", "As", "Ga", "As", "Ga", "As", "Ga", "As", "Ga", "As", "Ga", "As", "Ga", "As", "Ga", "As", "Ga", "As", "Ga", "As", "Ga", "As", "Ga", "As", "Ga", "As", "Ga", "As", "Ga", "As", "As", "As", "As", "Ga", "Ga", "Ga", "Ga", "Ga", "As", "As", "Ga", "As", "As", "Ga", "Ga", "As", "As", "Ga", "Pd", "Sn", "Sn", "Sn", "Sn", "Pd", "Sn", "Sn", "Sn", "Pd", "Sn", "Sn", "Pd", "Sn", "Sn", "Sn", "Sn", "Pd", "Sn", "Sn", "Pd", "Sn", "Sn", "Sn", "Sn", "Pd", "Sn", "Sn", "Pd", "Sn", "Sn", "Sn", "Sn", "Pd"], "cartesian_positions_angstrom": [[0.145, 0.595, -18.149], [-0.579, 6.647, -18.02], [-5.205, 6.893, -17.909], [-1.96, 2.599, -16.767], [-4.711, 4.38, -16.835], [-2.439, 8.043, -16.629], [0.31, 4.407, -16.376], [-5.036, 8.785, -15.969], [-4.072, 11.216, -14.391], [1.957, 7.276, -14.143], [-1.967, 7.195, -14.283], [-3.949, 5.444, -14.213], [0.022, 5.774, -14.064], [-5.957, 7.165, -13.991], [-2.047, 8.426, -12.118], [-1.946, 2.852, -12.031], [0.031, 4.303, -12.066], [-3.987, 9.938, -12.012], [-5.997, 8.529, -11.958], [-4.025, 4.153, -11.926], [2.029, 7.088, -10.036], [-2.013, 7.071, -10.057], [-6.006, 7.09, -9.987], [0.01, 5.678, -10.04], [-3.994, 11.344, -10.003], [-4.012, 5.66, -9.992], [-1.994, 2.831, -8.024], [-2.006, 8.488, -8.036], [-6.014, 8.514, -8.0], [0.005, 4.265, -8.027], [-4.002, 9.919, -8.013], [-4.009, 4.238, -8.006], [-4.01, 5.671, -6.015], [-2.005, 7.088, -6.015], [0.0, 0.0, -6.015], [-6.015, 7.088, -6.015], [0.0, 5.671, -6.015], [-2.005, 1.418, -6.015], [-2.005, 8.506, -4.01], [-4.01, 4.253, -4.01], [2.005, 2.835, -4.01], [-4.01, 9.924, -4.01], [-2.005, 2.835, -4.01], [0.0, 4.253, -4.01], [-4.01, 5.671, -2.005], [-2.005, 7.088, -2.005], [0.0, 0.0, -2.005], [-6.015, 7.088, -2.005], [0.0, 5.671, -2.005], [-2.005, 1.418, -2.005], [-2.005, 8.506, 0.0], [-4.01, 4.253, 0.0], [2.005, 2.835, 0.0], [-4.01, 9.924, 0.0], [-2.005, 2.835, 0.0], [0.0, 4.253, 0.0], [-4.01, 5.671, 2.005], [-2.005, 7.088, 2.005], [0.0, 0.0, 2.005], [-6.015, 7.088, 2.005], [0.0, 5.671, 2.005], [-2.005, 1.418, 2.005], [-2.005, 8.506, 4.01], [-4.01, 4.253, 4.01], [2.005, 2.835, 4.01], [-4.01, 9.924, 4.01], [-2.005, 2.835, 4.01], [0.0, 4.253, 4.01], [-4.01, 5.671, 6.015], [-2.005, 7.088, 6.015], [0.0, 0.0, 6.015], [-6.015, 7.088, 6.015], [0.0, 5.671, 6.015], [-2.005, 1.418, 6.015], [-4.001, 4.258, 7.993], [-4.009, 9.899, 7.989], [-0.017, 4.266, 8.083], [-1.987, 8.508, 8.0], [-6.032, 8.51, 8.01], [-2.015, 2.822, 8.051], [-4.044, 11.349, 9.948], [-3.968, 5.696, 9.973], [-6.016, 7.051, 9.973], [-1.993, 7.121, 10.01], [-0.005, 5.649, 10.164], [1.994, 7.072, 10.068], [-3.852, 4.114, 11.835], [-6.025, 8.535, 11.904], [-2.056, 8.72, 11.864], [-4.106, 10.071, 12.029], [-0.06, 4.176, 12.235], [-1.921, 2.451, 12.343], [3.349, 6.082, 13.865], [-3.764, 5.399, 14.112], [-6.122, 7.073, 14.182], [-1.78, 7.465, 14.166], [0.908, 5.022, 14.708], [0.988, 7.708, 14.636], [-3.59, 9.648, 15.238], [-0.665, 2.017, 16.001], [-3.016, 4.061, 16.62], [-5.898, 8.618, 16.419], [-0.774, 7.205, 16.905], [-5.664, 5.724, 17.152], [-0.231, 4.504, 17.208], [-3.517, 8.253, 18.082], [2.665, 5.476, 17.939], [0.919, 2.383, 18.936], [-1.958, 3.654, 19.456], [-3.021, 10.784, 19.49], [-0.033, 6.122, 19.756], [-4.208, 5.862, 20.064], [2.61, 6.676, 20.471], [-1.762, 8.557, 20.849], [-5.142, 9.388, 20.876], [-6.952, 6.388, 21.893], [-0.86, 3.352, 22.284], [-3.765, 7.217, 22.45], [1.386, 5.944, 22.884], [-3.677, 4.371, 22.853], [1.735, 3.182, 23.43], [-1.354, 6.972, 23.875], [-3.199, 9.633, 23.645], [-5.125, 6.786, 24.81], [-0.441, 1.762, 24.902], [-0.863, 9.382, 25.198]]}}], "notes_on_the_results": {"notes": ["the search could add or remove atoms at the chemical potentials given, as if from a reservoir, and the interface energy includes what that gained; had the two crystals been their only source, with pure elements left over, the same cells would give 0.72 J/m², or less if those elements reacted in turn", "the calculated gap is 0.2 to 0.4 eV narrower than the measured one"]}, "run_times": ["structure search with the learned potential PET-MAD, 2 runs (126 to 133 atoms): 328 to 770 s each on 16 vCPUs (AMD EPYC, Intel Xeon).", "structure search with the learned potential PET-MAD (126 atoms): 901 s on 16 vCPUs (AMD EPYC).", "r²SCAN relaxation of a contact's cell in our DFT code (126 atoms): 189 s on 16 vCPUs (Intel Xeon).", "r²SCAN single point of a contact's cell in our DFT code (126 atoms): 76 s on 32 vCPUs (AMD EPYC).", "r²SCAN single point of the bulk semiconductor in our DFT code (2 atoms): 6 s on 16 vCPUs (Intel Xeon).", "r²SCAN single points of the bulk references in our DFT code, 6 runs (1 to 16 atoms): 3 to 22 s each on 8 vCPUs (AMD EPYC, Intel Xeon)."]}